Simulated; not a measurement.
{"material": "Nb on GaN(0001)", "family": "contacts to nitride semiconductors", "design": {"semiconductor": "GaN", "face": "(0001)", "contact": "Nb"}, "name": "Nb on GaN(0001)", "semiconductor": "GaN", "semiconductor_face": "(0001)", "contact": "Nb", "contact_structure": "bcc", "contact_space_group": "Im-3m", "spin": "none, so any magnetic order is left out", "terminating_element": null, "segregated_element": null, "method": "Periodic cells of alternating semiconductor and contact, each with two interfaces and its own orientation of the contact, which takes the strain. The learned potential PET-MAD chose each cell's endings and arrangement. Our DFT code then relaxed all but the semiconductor's middle in r²SCAN (PAW, 480 eV). A barrier joins r²SCAN's Fermi level to the bulk's HSE06 band edges through the electrostatic potential in that middle, with spin–orbit coupling in the valence edge. It is the named face's, and the interface energy is the mean of that face's and the opposite one's. The interface energy is against the bulk semiconductor and the strained contact, whose strain energy is the learned potential's, at the chemical potentials given, which are in the middle of any range that is left free, and against the pure element for any added atoms. That with no reservoir has each cell at the potentials that favour it least, of those that the two crystals allow. A relaxation has settled once its forces are under 0.12 eV/Å and the next step promises under 0.03 eV, or once they are under 0.35 eV/Å and two steps have gained under 0.03 eV.", "check_against_measurements": {"summary": "This method failed its comparison with measurements on such contacts. Against published electron barriers of 13 contacts on GaN and AlN, it was 1.16 eV off (root mean square), though studies of n-type and p-type layers differ by more than that among themselves. Within one study, the difference between two contacts was 1.00 eV off, which is worse than the 0.42 eV of predicting none. AlGaN₂, BN, most compounds and interface energies are unchecked. That comparison came before the search was made to favour stoichiometric faces, and a rerun of most of its cases was still worse than predicting none. The calculated gaps of GaN and AlN are 3.15 and 5.61 eV, against a measured 3.43 (Liu et al., MRS Proceedings) and 6.02 (Physical Review B 82, 075208, 2010). So these values are this method's, and aren't known to be a real contact's.", "properties": {}}, "notes": ["on this polar face the barrier is rough, as the potential's slope in the semiconductor's middle is followed in a straight line to the face", "every interface is clean and at 0 K; the search lets the outer 3 to 4 Å of each crystal mix, which for a reactive metal can take up most or all of the contact, as that may be only 11 Å thick", "the search is short and can miss the lowest arrangement, and the barriers have no image lowering or band bending", "the k-mesh is shifted to leave out the zone's centre, so states at a band's very edge aren't sampled; a negative barrier means that the Fermi level lies in the band, and its size is rough", "VASP supplied the band edges' small steps from the k-mesh to the true extrema, and the spin–orbit shift", "in choosing the cells, any more or less N than a stoichiometric face has was priced at whichever end of the semiconductor's range of chemical potentials favours it least", "the search could add or remove outer atoms, so the element that meets the contact needn't be the one that usually ends this face"], "caution": "Some of these results are doubtful; see the notes after them.", "electron_barrier_eV": -0.04, "hole_barrier_eV": 3.19, "hse06_band_gap_eV": 3.15, "interface_energy_J_per_m2": -0.25, "interface_energy_with_no_reservoir_J_per_m2": 0.57, "values_are": "means over the cells", "cells_without_a_result": 0, "barrier_standard_error_eV": 0.19, "barrier_standard_error_is": "from the 0.27 eV by which such a contact's cells usually scatter", "chemical_potentials_against_the_elements_eV": {"Ga": -0.65, "N": -0.65, "Nb": 0.0}, "cells": [{"contact_face": "(110)", "contact_strains_percent": [-1.5, -3.5], "area_angstrom2": 44.0, "formula": "Ga40N48Nb34", "electron_barrier_eV": 0.11, "hole_barrier_eV": 3.04, "interface_energy_J_per_m2": -0.61, "rough_electron_barrier_at_the_opposite_face_eV": 0.82, "k_mesh": [6, 4, 1], "largest_force_eV_per_angstrom": 0.117, "relaxation_settled": true, "thickest_mixed_layer_angstrom": 1.3, "contact_atoms": 34, "contact_atoms_over_3.6_angstrom_from_the_semiconductors": 12, "structure_from_the_learned_potential": {"lattice_angstrom": [[0.0, 5.523, 0.0], [-7.971, -2.761, 0.0], [0.164, -1.546, 36.47]], "species": ["Nb", "Nb", "Nb", "Nb", "Nb", "Nb", "N", "N", "Nb", "Nb", "Nb", "Nb", "Nb", "N", "N", "N", "N", "N", "Ga", "Ga", "Ga", "Ga", "Ga", "N", "N", "N", "N", "N", "Ga", "Ga", "Ga", "Ga", "Ga", "N", "N", "N", "N", "N", "Ga", "Ga", "Ga", "Ga", "Ga", "N", "N", "N", "N", "N", "Ga", "Ga", "Ga", "Ga", "Ga", "N", "N", "N", "N", "N", "Ga", "Ga", "Ga", "Ga", "Ga", "N", "N", "N", "N", "N", "Ga", "Ga", "Ga", "Ga", "Ga", "N", "N", "N", "N", "N", "Ga", "Ga", "Ga", "Ga", "Ga", "N", "N", "Ga", "N", "N", "Ga", "N", "Ga", "Ga", "Ga", "N", "N", "N", "Nb", "Nb", "Nb", "Nb", "Nb", "N", "N", "N", "Nb", "Nb", "Nb", "Nb", "Nb", "Nb", "Nb", "Nb", "Nb", "Nb", "Nb", "Nb", "Nb", "Nb", "Nb", "Nb", "Nb", "Nb"], "cartesian_positions_angstrom": [[-3.03, 3.525, -15.394], [-5.633, -0.495, -15.333], [-3.179, 0.83, -15.332], [-0.51, 4.2, -15.24], [-0.397, 1.487, -15.203], [-5.919, 2.281, -15.227], [-4.844, 0.911, -13.762], [-6.498, -1.703, -13.716], [-4.564, 2.745, -12.853], [-6.628, 0.188, -12.801], [-2.928, -0.151, -12.775], [-1.658, 2.718, -12.716], [-7.947, -2.772, -12.637], [-6.373, 0.006, -10.728], [-4.779, 2.762, -10.739], [-3.196, -0.003, -10.721], [-1.587, 2.746, -10.659], [-7.949, -2.75, -10.602], [-4.788, -0.928, -10.071], [-3.202, 1.833, -10.05], [-1.599, 4.598, -10.036], [-6.339, 1.837, -10.032], [-7.954, -0.9, -10.009], [-4.782, -0.922, -8.131], [-3.19, 1.84, -8.116], [-1.597, 4.604, -8.107], [-6.364, 1.838, -8.105], [-7.962, -0.911, -8.089], [-7.966, 2.76, -7.455], [-3.193, 0.001, -7.456], [-1.597, 2.762, -7.45], [-4.777, 2.767, -7.451], [-6.364, 0.002, -7.443], [-6.372, 0.0, -5.51], [-3.189, 0.001, -5.518], [-4.78, 2.764, -5.515], [0.002, -0.001, -5.516], [-1.595, 2.761, -5.513], [0.002, 1.841, -4.862], [-4.779, -0.919, -4.858], [-6.375, 1.843, -4.861], [-1.593, 4.603, -4.862], [-3.187, 1.841, -4.861], [0.0, 1.841, -2.917], [-4.783, -0.92, -2.917], [-6.377, 1.841, -2.917], [-1.594, 4.602, -2.917], [-3.188, 1.841, -2.917], [-6.377, 0.0, -2.277], [-3.188, 0.0, -2.277], [-4.783, 2.761, -2.277], [0.0, 0.0, -2.277], [-1.594, 2.761, -2.277], [-6.377, 0.0, -0.32], [-3.188, 0.0, -0.32], [-4.783, 2.761, -0.32], [0.0, 0.0, -0.32], [-1.594, 2.761, -0.32], [0.0, 1.841, 0.32], [-4.783, -0.92, 0.32], [-6.377, 1.841, 0.32], [-1.594, 4.602, 0.32], [-3.188, 1.841, 0.32], [0.0, 1.841, 2.277], [-4.783, -0.92, 2.277], [-6.377, 1.841, 2.277], [-1.594, 4.602, 2.277], [-3.188, 1.841, 2.277], [-6.377, 0.0, 2.917], [-3.188, 0.0, 2.917], [-4.783, 2.761, 2.917], [0.0, 0.0, 2.917], [-1.594, 2.761, 2.917], [-6.365, -0.012, 4.887], [-3.205, 0.002, 4.871], [-4.773, 2.768, 4.899], [-0.004, 0.002, 4.913], [-1.602, 2.76, 4.877], [-0.003, 1.872, 5.475], [-4.769, -0.916, 5.554], [-6.355, 1.825, 5.465], [-1.636, 4.599, 5.467], [-3.183, 1.823, 5.519], [-3.173, 1.816, 7.47], [-1.631, 4.61, 7.439], [-7.992, -2.767, 7.721], [-6.389, 1.81, 7.464], [-0.019, 1.858, 7.481], [-3.16, 0.018, 8.361], [-4.763, -0.91, 7.54], [-4.77, 2.729, 8.062], [-6.381, -0.02, 8.148], [-1.625, 2.79, 8.108], [-4.84, 2.435, 9.951], [-1.621, 3.108, 10.013], [-6.544, -0.16, 10.068], [-5.213, -1.452, 11.059], [-3.078, 1.906, 11.12], [-0.221, 2.383, 11.284], [-2.304, 4.663, 11.145], [-5.795, 1.314, 11.395], [-4.1, 0.159, 11.594], [-1.313, 0.794, 11.613], [-6.28, 3.062, 12.432], [-4.186, 0.071, 13.69], [-4.25, 2.822, 13.691], [-1.548, 0.89, 13.709], [-1.59, 3.625, 13.778], [-6.854, -0.978, 13.848], [-6.99, 1.748, 13.93], [-5.565, -1.848, 16.229], [-2.902, -0.928, 16.222], [-0.261, -0.023, 16.285], [-5.566, 0.906, 16.276], [-2.935, 1.839, 16.215], [-0.29, 2.738, 16.281], [-4.262, 2.755, 18.662], [-1.597, 3.679, 18.711], [-6.937, 1.81, 18.751], [-4.25, -0.011, 18.708], [-1.562, 0.914, 18.714], [-6.897, -0.954, 18.749]]}, "structure_relaxed_in_r2scan": {"lattice_angstrom": [[0.0, 5.523, 0.0], [-7.971, -2.761, 0.0], [0.324, -1.509, 36.363]], "species": ["Nb", "Nb", "Nb", "Nb", "Nb", "Nb", "N", "N", "Nb", "Nb", "Nb", "Nb", "Nb", "N", "N", "N", "N", "N", "Ga", "Ga", "Ga", "Ga", "Ga", "N", "N", "N", "N", "N", "Ga", "Ga", "Ga", "Ga", "Ga", "N", "N", "N", "N", "N", "Ga", "Ga", "Ga", "Ga", "Ga", "N", "N", "N", "N", "N", "Ga", "Ga", "Ga", "Ga", "Ga", "N", "N", "N", "N", "N", "Ga", "Ga", "Ga", "Ga", "Ga", "N", "N", "N", "N", "N", "Ga", "Ga", "Ga", "Ga", "Ga", "N", "N", "N", "N", "N", "Ga", "Ga", "Ga", "Ga", "Ga", "N", "N", "Ga", "N", "N", "Ga", "N", "Ga", "Ga", "Ga", "N", "N", "N", "Nb", "Nb", "Nb", "Nb", "Nb", "N", "N", "N", "Nb", "Nb", "Nb", "Nb", "Nb", "Nb", "Nb", "Nb", "Nb", "Nb", "Nb", "Nb", "Nb", "Nb", "Nb", "Nb", "Nb", "Nb"], "cartesian_positions_angstrom": [[-3.163, 3.512, -15.341], [-5.809, -0.44, -15.357], [-3.304, 0.8, -15.272], [-0.656, 4.221, -15.237], [-0.504, 1.485, -15.165], [-6.036, 2.331, -15.309], [-5.004, 0.947, -13.85], [-6.487, -1.691, -13.702], [-4.74, 2.703, -12.927], [-6.746, 0.249, -12.806], [-2.649, -0.255, -12.86], [-1.641, 2.802, -12.66], [-7.891, -2.781, -12.586], [-6.372, 0.003, -10.724], [-4.758, 2.766, -10.736], [-3.167, -0.006, -10.758], [-1.577, 2.745, -10.606], [-7.937, -2.755, -10.548], [-4.754, -0.922, -10.112], [-3.197, 1.816, -10.075], [-1.602, 4.605, -10.034], [-6.315, 1.837, -10.046], [-7.941, -0.901, -9.999], [-4.769, -0.92, -8.131], [-3.18, 1.833, -8.109], [-1.589, 4.603, -8.074], [-6.35, 1.836, -8.088], [-7.949, -0.916, -8.059], [-7.955, 2.753, -7.461], [-3.185, -0.002, -7.462], [-1.589, 2.759, -7.459], [-4.764, 2.768, -7.468], [-6.348, -0.001, -7.452], [-6.364, -0.001, -5.5], [-3.184, 0.0, -5.506], [-4.773, 2.765, -5.511], [0.009, -0.003, -5.504], [-1.59, 2.758, -5.504], [0.007, 1.839, -4.874], [-4.774, -0.921, -4.868], [-6.367, 1.842, -4.872], [-1.588, 4.601, -4.874], [-3.183, 1.84, -4.871], [0.0, 1.841, -2.917], [-4.783, -0.92, -2.917], [-6.377, 1.841, -2.917], [-1.594, 4.602, -2.917], [-3.188, 1.841, -2.917], [-6.377, 0.0, -2.277], [-3.188, 0.0, -2.277], [-4.783, 2.761, -2.277], [0.0, 0.0, -2.277], [-1.594, 2.761, -2.277], [-6.377, 0.0, -0.32], [-3.188, 0.0, -0.32], [-4.783, 2.761, -0.32], [0.0, 0.0, -0.32], [-1.594, 2.761, -0.32], [0.0, 1.841, 0.32], [-4.783, -0.92, 0.32], [-6.377, 1.841, 0.32], [-1.594, 4.602, 0.32], [-3.188, 1.841, 0.32], [0.0, 1.841, 2.277], [-4.783, -0.92, 2.277], [-6.377, 1.841, 2.277], [-1.594, 4.602, 2.277], [-3.188, 1.841, 2.277], [-6.377, 0.0, 2.917], [-3.188, 0.0, 2.917], [-4.783, 2.761, 2.917], [0.0, 0.0, 2.917], [-1.594, 2.761, 2.917], [-6.368, -0.01, 4.876], [-3.204, 0.001, 4.863], [-4.773, 2.765, 4.886], [-0.003, 0.003, 4.889], [-1.602, 2.758, 4.867], [-0.005, 1.868, 5.486], [-4.769, -0.916, 5.562], [-6.359, 1.827, 5.474], [-1.632, 4.599, 5.48], [-3.183, 1.822, 5.538], [-3.171, 1.826, 7.477], [-1.616, 4.609, 7.429], [-7.986, -2.767, 7.766], [-6.386, 1.812, 7.452], [-0.019, 1.857, 7.476], [-3.148, 0.013, 8.384], [-4.769, -0.91, 7.522], [-4.769, 2.741, 8.069], [-6.378, -0.023, 8.154], [-1.622, 2.798, 8.123], [-4.885, 2.484, 9.941], [-1.643, 3.126, 10.019], [-6.547, -0.148, 10.065], [-5.23, -1.418, 11.115], [-3.115, 1.911, 11.146], [-0.236, 2.392, 11.298], [-2.333, 4.644, 11.209], [-5.802, 1.356, 11.393], [-4.123, 0.175, 11.634], [-1.343, 0.81, 11.595], [-6.322, 3.049, 12.463], [-4.167, 0.068, 13.709], [-4.266, 2.821, 13.684], [-1.527, 0.875, 13.69], [-1.584, 3.616, 13.785], [-6.851, -0.967, 13.856], [-7.006, 1.749, 13.955], [-5.521, -1.838, 16.227], [-2.891, -0.91, 16.179], [-0.246, -0.02, 16.266], [-5.576, 0.909, 16.238], [-2.929, 1.84, 16.171], [-0.258, 2.732, 16.26], [-4.231, 2.752, 18.596], [-1.594, 3.68, 18.627], [-6.926, 1.831, 18.652], [-4.237, -0.002, 18.606], [-1.546, 0.924, 18.624], [-6.893, -0.937, 18.656]]}}, {"contact_face": "(110)", "contact_strains_percent": [3.5, -3.5], "area_angstrom2": 61.6, "formula": "Ga56N64Nb48", "electron_barrier_eV": -0.19, "hole_barrier_eV": 3.34, "interface_energy_J_per_m2": 0.11, "rough_electron_barrier_at_the_opposite_face_eV": 0.72, "k_mesh": [6, 2, 1], "largest_force_eV_per_angstrom": 0.062, "relaxation_settled": true, "thickest_mixed_layer_angstrom": 0.8, "contact_atoms": 48, "contact_atoms_over_3.6_angstrom_from_the_semiconductors": 28, "structure_from_the_learned_potential": {"lattice_angstrom": [[0.0, 5.523, 0.0], [-11.159, -2.761, 0.0], [5.192, 1.284, 35.963]], "species": ["Nb", "Nb", "Nb", "Nb", "Nb", "Nb", "Nb", "Nb", "N", "Nb", "Nb", "Nb", "Nb", "Nb", "Nb", "Nb", "Nb", "N", "N", "N", "N", "N", "N", "N", "Ga", "Ga", "Ga", "Ga", "Ga", "Ga", "Ga", "N", "N", "N", "N", "N", "N", "N", "Ga", "Ga", "Ga", "Ga", "Ga", "Ga", "Ga", "N", "N", "N", "N", "N", "N", "N", "Ga", "Ga", "Ga", "Ga", "Ga", "Ga", "Ga", "N", "N", "N", "N", "N", "N", "N", "Ga", "Ga", "Ga", "Ga", "Ga", "Ga", "Ga", "N", "N", "N", "N", "N", "N", "N", "Ga", "Ga", "Ga", "Ga", "Ga", "Ga", "Ga", "N", "N", "N", "N", "N", "N", "N", "Ga", "Ga", "Ga", "Ga", "Ga", "Ga", "Ga", "N", "N", "N", "N", "N", "N", "N", "Ga", "Ga", "Ga", "Ga", "Ga", "Ga", "Ga", "Ga", "Ga", "Ga", "N", "N", "N", "N", "N", "N", "N", "Ga", "Ga", "Ga", "Ga", "Nb", "N", "N", "N", "N", "N", "N", "N", "Nb", "Nb", "Nb", "Nb", "Nb", "Nb", "Nb", "Nb", "Nb", "Nb", "Nb", "Nb", "Nb", "Nb", "Nb", "Nb", "Nb", "Nb", "Nb", "Nb", "Nb", "Nb", "Nb", "Nb", "Nb", "Nb", "Nb", "Nb", "Nb", "Nb", "Nb"], "cartesian_positions_angstrom": [[-10.11, -2.134, -15.231], [-8.69, 0.985, -15.223], [-5.951, 1.656, -15.217], [-7.33, -1.434, -15.221], [-1.754, -0.044, -15.132], [-4.551, -0.785, -15.186], [-3.151, 2.345, -15.12], [-0.364, 3.036, -15.104], [-0.292, 3.088, -13.056], [-5.202, 3.084, -12.777], [-9.418, -0.439, -12.844], [-3.941, 0.635, -12.885], [-2.347, 3.822, -12.758], [-1.222, 1.341, -12.558], [-6.575, 0.056, -12.733], [-10.648, 2.183, -12.795], [-7.909, 2.62, -12.707], [-3.124, -0.007, -10.893], [-4.783, 2.761, -10.719], [-1.63, 2.749, -10.742], [-9.553, 0.003, -10.708], [-6.36, 0.005, -10.656], [-11.159, -2.724, -10.743], [-7.955, 2.749, -10.635], [-4.741, -0.908, -10.082], [-3.19, 1.849, -10.062], [-1.555, 4.606, -10.051], [-7.97, -0.919, -10.031], [-11.124, -0.883, -10.016], [-6.359, 1.841, -10.01], [-9.548, 1.828, -10.022], [-4.759, -0.918, -8.142], [-3.191, 1.826, -8.133], [-1.597, 4.602, -8.129], [-0.003, 1.846, -8.098], [-7.969, -0.916, -8.096], [-6.369, 1.844, -8.086], [-9.574, 1.844, -8.098], [-6.363, -0.004, -7.456], [-0.005, 0.003, -7.447], [-1.602, 2.76, -7.458], [-3.185, -0.0, -7.452], [-4.773, 2.766, -7.457], [-7.97, 2.765, -7.444], [-9.562, 0.002, -7.437], [-9.565, 0.001, -5.506], [-6.37, -0.003, -5.517], [-7.971, 2.761, -5.509], [-3.186, 0.001, -5.519], [-4.777, 2.764, -5.52], [-0.003, 0.0, -5.514], [-1.597, 2.763, -5.522], [-0.001, 1.843, -4.86], [-7.966, -0.92, -4.86], [-9.565, 1.843, -4.858], [-4.779, -0.92, -4.859], [-6.373, 1.84, -4.864], [-1.594, 4.602, -4.859], [-3.187, 1.842, -4.86], [0.0, 1.841, -2.917], [-7.971, -0.92, -2.917], [-9.565, 1.841, -2.917], [-4.783, -0.92, -2.917], [-6.377, 1.841, -2.917], [-1.594, 4.602, -2.917], [-3.188, 1.841, -2.917], [-9.565, 0.0, -2.277], [-6.377, 0.0, -2.277], [-7.971, 2.761, -2.277], [-3.188, 0.0, -2.277], [-4.783, 2.761, -2.277], [0.0, 0.0, -2.277], [-1.594, 2.761, -2.277], [-9.565, 0.0, -0.32], [-6.377, 0.0, -0.32], [-7.971, 2.761, -0.32], [-3.188, 0.0, -0.32], [-4.783, 2.761, -0.32], [0.0, 0.0, -0.32], [-1.594, 2.761, -0.32], [0.0, 1.841, 0.32], [-7.971, -0.92, 0.32], [-9.565, 1.841, 0.32], [-4.783, -0.92, 0.32], [-6.377, 1.841, 0.32], [-1.594, 4.602, 0.32], [-3.188, 1.841, 0.32], [0.0, 1.841, 2.277], [-7.971, -0.92, 2.277], [-9.565, 1.841, 2.277], [-4.783, -0.92, 2.277], [-6.377, 1.841, 2.277], [-1.594, 4.602, 2.277], [-3.188, 1.841, 2.277], [-9.565, 0.0, 2.917], [-6.377, 0.0, 2.917], [-7.971, 2.761, 2.917], [-3.188, 0.0, 2.917], [-4.783, 2.761, 2.917], [0.0, 0.0, 2.917], [-1.594, 2.761, 2.917], [-9.593, 0.008, 4.907], [-6.352, 0.007, 4.906], [-7.973, 2.78, 4.919], [-3.166, -0.002, 4.884], [-4.784, 2.744, 4.885], [-0.002, -0.017, 4.884], [-1.619, 2.76, 4.884], [-0.052, 1.814, 5.463], [-7.972, -0.874, 5.45], [-9.574, 1.857, 5.506], [-4.733, -0.946, 5.462], [-6.372, 1.855, 5.505], [-1.589, 4.589, 5.529], [-3.194, 1.826, 5.527], [-9.81, -0.048, 7.941], [-6.137, -0.052, 7.946], [-7.976, 2.99, 8.0], [-4.658, -1.001, 7.43], [-0.131, 1.76, 7.431], [-3.213, 1.804, 7.497], [-1.571, 4.569, 7.498], [-7.973, -0.756, 7.464], [-6.389, 1.864, 7.526], [-9.562, 1.867, 7.525], [-1.663, 2.75, 8.164], [-3.126, -0.015, 8.169], [-4.754, 2.729, 8.21], [-0.033, 5.491, 8.221], [-7.973, 0.891, 9.404], [-3.204, 0.029, 10.098], [-1.604, 2.807, 10.099], [-4.813, 2.755, 10.125], [-11.139, -2.756, 10.146], [-6.325, -0.068, 10.04], [-9.628, -0.068, 10.022], [-7.972, 2.786, 10.074], [-0.046, 1.864, 11.078], [-3.224, 1.887, 11.145], [-4.818, -0.902, 11.149], [-1.665, 4.658, 11.158], [-9.646, 1.772, 11.288], [-7.962, -1.073, 11.281], [-6.345, 1.83, 11.3], [-2.86, 3.66, 13.559], [-1.463, 1.202, 13.56], [-4.246, 0.658, 13.568], [-11.223, 1.578, 13.635], [-9.834, -0.723, 13.652], [-5.633, 3.202, 13.634], [-7.028, 0.14, 13.713], [-8.39, 2.535, 13.742], [-0.769, 2.88, 15.995], [-10.543, -2.272, 16.041], [-3.542, 2.207, 15.959], [-2.153, -0.22, 15.96], [-6.334, 1.571, 16.023], [-4.93, -0.868, 15.985], [-9.153, 0.871, 16.063], [-7.746, -1.522, 16.048], [-1.458, 1.382, 18.361], [-11.208, 1.741, 18.398], [-4.262, 0.68, 18.366], [-2.846, 3.789, 18.357], [-7.05, -0.021, 18.4], [-5.633, 3.115, 18.372], [-9.817, -0.683, 18.42], [-8.406, 2.422, 18.436]]}, "structure_relaxed_in_r2scan": {"lattice_angstrom": [[0.0, 5.523, 0.0], [-11.159, -2.761, 0.0], [5.101, 1.337, 35.904]], "species": ["Nb", "Nb", "Nb", "Nb", "Nb", "Nb", "Nb", "Nb", "N", "Nb", "Nb", "Nb", "Nb", "Nb", "Nb", "Nb", "Nb", "N", "N", "N", "N", "N", "N", "N", "Ga", "Ga", "Ga", "Ga", "Ga", "Ga", "Ga", "N", "N", "N", "N", "N", "N", "N", "Ga", "Ga", "Ga", "Ga", "Ga", "Ga", "Ga", "N", "N", "N", "N", "N", "N", "N", "Ga", "Ga", "Ga", "Ga", "Ga", "Ga", "Ga", "N", "N", "N", "N", "N", "N", "N", "Ga", "Ga", "Ga", "Ga", "Ga", "Ga", "Ga", "N", "N", "N", "N", "N", "N", "N", "Ga", "Ga", "Ga", "Ga", "Ga", "Ga", "Ga", "N", "N", "N", "N", "N", "N", "N", "Ga", "Ga", "Ga", "Ga", "Ga", "Ga", "Ga", "N", "N", "N", "N", "N", "N", "N", "Ga", "Ga", "Ga", "Ga", "Ga", "Ga", "Ga", "Ga", "Ga", "Ga", "N", "N", "N", "N", "N", "N", "N", "Ga", "Ga", "Ga", "Ga", "Nb", "N", "N", "N", "N", "N", "N", "N", "Nb", "Nb", "Nb", "Nb", "Nb", "Nb", "Nb", "Nb", "Nb", "Nb", "Nb", "Nb", "Nb", "Nb", "Nb", "Nb", "Nb", "Nb", "Nb", "Nb", "Nb", "Nb", "Nb", "Nb", "Nb", "Nb", "Nb", "Nb", "Nb", "Nb", "Nb"], "cartesian_positions_angstrom": [[-10.059, -2.194, -15.233], [-8.651, 0.948, -15.205], [-5.943, 1.649, -15.221], [-7.292, -1.433, -15.233], [-1.725, -0.098, -15.187], [-4.525, -0.8, -15.205], [-3.149, 2.306, -15.145], [-0.321, 2.976, -15.141], [-0.264, 3.009, -13.054], [-5.208, 3.045, -12.775], [-9.387, -0.492, -12.917], [-3.941, 0.579, -12.946], [-2.303, 3.779, -12.859], [-1.201, 1.265, -12.602], [-6.556, 0.056, -12.712], [-10.649, 2.085, -12.788], [-7.872, 2.655, -12.7], [-3.148, 0.033, -10.834], [-4.794, 2.791, -10.681], [-1.638, 2.748, -10.743], [-9.571, 0.014, -10.686], [-6.376, 0.031, -10.616], [-11.169, -2.728, -10.727], [-7.975, 2.759, -10.605], [-4.754, -0.882, -10.092], [-3.205, 1.862, -10.065], [-1.586, 4.606, -10.082], [-7.986, -0.901, -10.058], [-11.142, -0.873, -10.04], [-6.369, 1.867, -10.019], [-9.559, 1.837, -10.024], [-4.772, -0.907, -8.108], [-3.197, 1.841, -8.101], [-1.605, 4.607, -8.121], [-0.013, 1.851, -8.09], [-7.978, -0.908, -8.076], [-6.378, 1.855, -8.06], [-9.581, 1.85, -8.075], [-6.374, 0.005, -7.469], [-0.015, 0.008, -7.465], [-1.608, 2.769, -7.471], [-3.193, 0.007, -7.464], [-4.783, 2.778, -7.465], [-7.977, 2.776, -7.457], [-9.569, 0.005, -7.454], [-9.571, 0.004, -5.497], [-6.376, 0.002, -5.503], [-7.976, 2.765, -5.497], [-3.188, 0.006, -5.506], [-4.782, 2.769, -5.503], [-0.008, 0.005, -5.507], [-1.599, 2.768, -5.51], [-0.006, 1.846, -4.875], [-7.971, -0.916, -4.875], [-9.57, 1.846, -4.874], [-4.784, -0.915, -4.874], [-6.378, 1.844, -4.878], [-1.598, 4.606, -4.873], [-3.191, 1.846, -4.875], [0.0, 1.841, -2.917], [-7.971, -0.92, -2.917], [-9.565, 1.841, -2.917], [-4.783, -0.92, -2.917], [-6.377, 1.841, -2.917], [-1.594, 4.602, -2.917], [-3.188, 1.841, -2.917], [-9.565, 0.0, -2.277], [-6.377, 0.0, -2.277], [-7.971, 2.761, -2.277], [-3.188, 0.0, -2.277], [-4.783, 2.761, -2.277], [0.0, 0.0, -2.277], [-1.594, 2.761, -2.277], [-9.565, 0.0, -0.32], [-6.377, 0.0, -0.32], [-7.971, 2.761, -0.32], [-3.188, 0.0, -0.32], [-4.783, 2.761, -0.32], [0.0, 0.0, -0.32], [-1.594, 2.761, -0.32], [0.0, 1.841, 0.32], [-7.971, -0.92, 0.32], [-9.565, 1.841, 0.32], [-4.783, -0.92, 0.32], [-6.377, 1.841, 0.32], [-1.594, 4.602, 0.32], [-3.188, 1.841, 0.32], [0.0, 1.841, 2.277], [-7.971, -0.92, 2.277], [-9.565, 1.841, 2.277], [-4.783, -0.92, 2.277], [-6.377, 1.841, 2.277], [-1.594, 4.602, 2.277], [-3.188, 1.841, 2.277], [-9.565, 0.0, 2.917], [-6.377, 0.0, 2.917], [-7.971, 2.761, 2.917], [-3.188, 0.0, 2.917], [-4.783, 2.761, 2.917], [0.0, 0.0, 2.917], [-1.594, 2.761, 2.917], [-9.585, 0.003, 4.885], [-6.351, 0.004, 4.883], [-7.968, 2.775, 4.898], [-3.161, -0.006, 4.861], [-4.781, 2.739, 4.866], [0.005, -0.023, 4.865], [-1.613, 2.756, 4.862], [-0.047, 1.809, 5.473], [-7.966, -0.881, 5.476], [-9.568, 1.849, 5.531], [-4.73, -0.949, 5.472], [-6.369, 1.849, 5.531], [-1.585, 4.584, 5.538], [-3.189, 1.823, 5.535], [-9.83, -0.069, 7.982], [-6.096, -0.064, 7.996], [-7.967, 3.0, 8.042], [-4.633, -1.008, 7.408], [-0.138, 1.744, 7.411], [-3.202, 1.798, 7.475], [-1.562, 4.558, 7.48], [-7.965, -0.759, 7.452], [-6.382, 1.854, 7.516], [-9.552, 1.853, 7.515], [-1.66, 2.744, 8.183], [-3.108, -0.017, 8.188], [-4.741, 2.723, 8.215], [-0.024, 5.477, 8.232], [-7.971, 0.874, 9.363], [-3.188, 0.063, 10.085], [-1.598, 2.805, 10.093], [-4.807, 2.781, 10.108], [-11.138, -2.785, 10.142], [-6.305, -0.073, 9.997], [-9.64, -0.091, 9.99], [-7.971, 2.774, 10.058], [-0.085, 1.854, 11.101], [-3.233, 1.923, 11.187], [-4.825, -0.859, 11.199], [-1.712, 4.685, 11.201], [-9.676, 1.734, 11.27], [-7.946, -1.077, 11.259], [-6.314, 1.853, 11.257], [-2.905, 3.687, 13.595], [-1.483, 1.296, 13.541], [-4.259, 0.668, 13.588], [-11.241, 1.671, 13.605], [-9.82, -0.654, 13.609], [-5.638, 3.174, 13.61], [-7.02, 0.144, 13.677], [-8.39, 2.569, 13.717], [-0.784, 2.933, 15.994], [-10.566, -2.176, 16.022], [-3.559, 2.207, 15.958], [-2.156, -0.187, 15.981], [-6.363, 1.572, 15.974], [-4.951, -0.89, 15.95], [-9.192, 0.984, 16.018], [-7.788, -1.462, 15.983], [-1.504, 1.428, 18.327], [-11.246, 1.824, 18.371], [-4.323, 0.689, 18.332], [-2.885, 3.827, 18.326], [-7.092, -0.015, 18.348], [-5.675, 3.12, 18.324], [-9.855, -0.619, 18.36], [-8.438, 2.447, 18.372]]}}], "notes_on_the_results": {"notes": ["in cells 1 and 2 one or more of the contact's atoms have at least four N neighbours, as in their nitride, which the mixed layer's thickness can miss; the barrier is that of this reacted interface", "in cells 1 and 2 the two interfaces together hold much more N than the semiconductor's formula gives, as the search could add and remove atoms; a real contact with less N to draw on could have another barrier", "at electron barriers under 0.29 eV the Fermi level is inside r²SCAN's own conduction band, whose electrons may hold the barrier up", "a negative interface energy may mean that the two crystals gain by reacting, or may come from where a free chemical potential was put in its range. The barrier is that of the arrangements found, and another search could give a different one", "the search could add or remove atoms at the chemical potentials given, as if from a reservoir, and the interface energy includes what that gained; had the two crystals been their only source, with pure elements left over, the same cells would give 0.57 J/m², or less if those elements reacted in turn"]}, "run_times": ["structure search with the learned potential PET-MAD, 4 runs (71 to 168 atoms): 301 to 799 s each on 16 vCPUs (AMD EPYC, Intel Xeon).", "r²SCAN relaxation in our DFT code, 2 runs (122 to 168 atoms): 324 to 453 s each on 16 vCPUs (AMD EPYC).", "r²SCAN single point in our DFT code (122 atoms): 762 s on 16 vCPUs (AMD EPYC).", "r²SCAN single point in our DFT code (168 atoms): 140 s on 16 vCPUs (AMD EPYC)."]}